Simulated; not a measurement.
{"material": "amorphous B₀.₈Sc₀.₂O₁.₅ on Ge", "family": "amorphous insulators on silicon, germanium and other cubic channels", "design": {"channel": "Ge", "host": "B", "guest": "Sc", "share": 0.2, "nitrogen": 0}, "what": "one periodic stack of amorphous B₀.₈Sc₀.₂O₁.₅ and Ge(001), with two interfaces", "formula": "Sc12B48Ge88O106", "method": "A stack is periodic, with two abrupt interfaces on Ge(001), and has no native oxide, interlayer, hydrogen or fixed charge. The insulator has just enough extra anions to take the electrons of the faces' cut bonds. The insulator was melted and quenched between the faces by the learned potential PET-MAD, with every mass set to 25 u, under restraints that keep the channel whole, its back bonds free of anions, the anions apart and the film unpolarised. Then r²SCAN relaxed it for up to about eight steps at one k-point, with the channel's inner planes held, and lined up the two sides by the potentials at their atoms. The insulator's edges are medians over 6 cells of the glass alone, which PET-MAD quenched and r²SCAN relaxed. They are from PBE0 with 1/ε∞ of exact exchange, in one snapshot of PET-MAD's zero-point and 300 K vibrations. The channel's edges are HSE06's at r²SCAN's lattice, with the valence edge raised as spin–orbit coupling raises r²SCAN's. The code is our DFT code, but for the channel's lattice and spin–orbit shift and the glass's ε∞, which are VASP's.", "check_against_measurements": {"summary": "This method failed its check, against internal photoemission from one group on 12 channels and photoemission from seven groups on silicon. Between channels, a change in the insulator's conduction edge over the channel's valence edge was 0.68 eV off (root mean square), where 0.5 was allowed and predicting no change gives 0.70. A change of insulator was 0.69 eV off for electrons, against 0.64, and 0.87 for holes, against 0.92. Without silica, both were about twice as far off as predicting no change. Against internal photoemission, the conduction edges of insulators other than silica lay 0.5 eV too low on silicon, on average, and 0.5 eV too high on germanium. Barriers for holes were 0.7 eV too high on average, and Al₂O₃'s and HfO₂'s on silicon 0.9 to 2.3 eV too high. Nine of the alloy channels weren't compared, SiGe among them. The channel's gap, which the barrier for electrons subtracts, is unchecked, as are the density, the permittivity and the bonds.", "properties": {}}, "caveats": ["The potential feels no long-range field, and it sets where the ions near the interface end up, and so the interface's dipole. Melting eight pairs again in r²SCAN moved their mean barriers by up to 0.7 eV, and the standard errors leave that out.", "A stack has a gap if r²SCAN gives it over 0.3 eV at its one k-point. The others are averaged in, and the mean is unsound if they are the majority.", "By our own rule, a cell is partly crystallised if its cations' strongest Bragg peak is over half a perfect crystal's. Glassy ones have 0.15 to 0.4 of it, and some lie between.", "The hybrid's gaps of these glasses can miss those of real films by about 2 eV either way. Silica's is 9.9 eV against a measured 8.9 (Afanas'ev and Stesmans, 2000)."], "this_stack": {"electron_barrier_ev": 4.578, "hole_barrier_ev": 3.588, "r2scan_gap_at_one_k_point_ev": 0.196}, "mean_of_all_stacks": {"electron_barrier_ev": 4.499, "hole_barrier_ev": 3.667, "percent_with_a_gap": 80.0}, "partly_crystallised": false, "strongest_bragg_peak_of_the_cations": 0.211, "mean_atom_of_the_channel_faces": {"bonds_to_insulator_anions": 2.062, "bonds_to_insulator_cations": 0.0, "bonds_along_the_face": 0.125, "share_with_under_four_bonds": 0.0}, "largest_force_left_ev_angstrom": 0.446, "quench_ps": 13.8, "structure_from_learned_potential": {"lattice_angstrom": [[11.361, 0.0, 0.0], [0.0, 11.361, 0.0], [0.0, 0.0, 34.926]], "sites_fractional": [["Ge", 0.0184, 0.0166, 0.405], ["Ge", 0.2334, 0.2213, 0.4021], ["Ge", 0.0094, 0.5044, 0.4053], ["Ge", 0.2331, 0.6999, 0.4117], ["Ge", 0.5238, 0.0228, 0.4008], ["Ge", 0.7291, 0.2279, 0.4037], ["Ge", 0.5221, 0.542, 0.4103], ["Ge", 0.7418, 0.7343, 0.401], ["Ge", 0.1253, 0.3703, 0.3657], ["Ge", 0.3747, 0.1211, 0.3623], ["Ge", 0.13, 0.862, 0.3716], ["Ge", 0.3762, 0.622, 0.3653], ["Ge", 0.6167, 0.3799, 0.37], ["Ge", 0.8761, 0.1231, 0.3644], ["Ge", 0.6265, 0.8729, 0.3638], ["Ge", 0.8756, 0.616, 0.364], ["Ge", 0.9988, 0.2506, 0.3249], ["Ge", 0.2469, 0.99, 0.3264], ["Ge", 0.0008, 0.7492, 0.3269], ["Ge", 0.2504, 0.4964, 0.3255], ["Ge", 0.499, 0.2548, 0.3259], ["Ge", 0.7513, 0.9989, 0.3246], ["Ge", 0.4966, 0.7508, 0.325], ["Ge", 0.7456, 0.494, 0.326], ["Ge", 0.125, 0.125, 0.2846], ["Ge", 0.375, 0.375, 0.2846], ["Ge", 0.125, 0.625, 0.2846], ["Ge", 0.375, 0.875, 0.2846], ["Ge", 0.625, 0.125, 0.2846], ["Ge", 0.875, 0.375, 0.2846], ["Ge", 0.625, 0.625, 0.2846], ["Ge", 0.875, 0.875, 0.2846], ["Ge", 0.0, 0.0, 0.244], ["Ge", 0.25, 0.25, 0.244], ["Ge", 0.0, 0.5, 0.244], ["Ge", 0.25, 0.75, 0.244], ["Ge", 0.5, 0.0, 0.244], ["Ge", 0.75, 0.25, 0.244], ["Ge", 0.5, 0.5, 0.244], ["Ge", 0.75, 0.75, 0.244], ["Ge", 0.125, 0.375, 0.2033], ["Ge", 0.375, 0.125, 0.2033], ["Ge", 0.125, 0.875, 0.2033], ["Ge", 0.375, 0.625, 0.2033], ["Ge", 0.625, 0.375, 0.2033], ["Ge", 0.875, 0.125, 0.2033], ["Ge", 0.625, 0.875, 0.2033], ["Ge", 0.875, 0.625, 0.2033], ["Ge", 0.0, 0.25, 0.1626], ["Ge", 0.25, 0.0, 0.1626], ["Ge", 0.0, 0.75, 0.1626], ["Ge", 0.25, 0.5, 0.1626], ["Ge", 0.5, 0.25, 0.1626], ["Ge", 0.75, 0.0, 0.1626], ["Ge", 0.5, 0.75, 0.1626], ["Ge", 0.75, 0.5, 0.1626], ["Ge", 0.125, 0.125, 0.122], ["Ge", 0.375, 0.375, 0.122], ["Ge", 0.125, 0.625, 0.122], ["Ge", 0.375, 0.875, 0.122], ["Ge", 0.625, 0.125, 0.122], ["Ge", 0.875, 0.375, 0.122], ["Ge", 0.625, 0.625, 0.122], ["Ge", 0.875, 0.875, 0.122], ["Ge", 0.0019, 0.0006, 0.0807], ["Ge", 0.2459, 0.2491, 0.0806], ["Ge", 0.0146, 0.4915, 0.0813], ["Ge", 0.2448, 0.7525, 0.0811], ["Ge", 0.5032, 0.992, 0.0791], ["Ge", 0.7478, 0.2502, 0.0806], ["Ge", 0.5003, 0.5069, 0.0809], ["Ge", 0.7479, 0.7457, 0.0792], ["Ge", 0.1146, 0.3521, 0.0356], ["Ge", 0.3714, 0.1198, 0.0418], ["Ge", 0.1427, 0.8961, 0.04], ["Ge", 0.3593, 0.6165, 0.0412], ["Ge", 0.6365, 0.3917, 0.0408], ["Ge", 0.8654, 0.1157, 0.0397], ["Ge", 0.608, 0.8534, 0.0345], ["Ge", 0.8964, 0.6268, 0.0435], ["Ge", 0.9138, 0.2635, 0.9901], ["Ge", 0.2881, 0.0135, 0.9837], ["Ge", 0.9979, 0.7797, 0.0037], ["Ge", 0.2734, 0.4577, 0.9987], ["Ge", 0.493, 0.2662, 0.0084], ["Ge", 0.7601, 0.9647, 0.9993], ["Ge", 0.4373, 0.7533, 0.9913], ["Ge", 0.8252, 0.4637, 0.0047], ["B", 0.6649, 0.3327, 0.5531], ["O", 0.7202, 0.233, 0.7838], ["B", 0.1002, 0.774, 0.9265], ["O", 0.8543, 0.5791, 0.7345], ["O", 0.7403, 0.3727, 0.5824], ["O", 0.245, 0.2467, 0.9268], ["O", 0.6467, 0.8396, 0.5254], ["O", 0.1005, 0.4661, 0.8193], ["B", 0.4413, 0.953, 0.4786], ["B", 0.7643, 0.8768, 0.5181], ["Sc", 0.8989, 0.952, 0.8778], ["B", 0.6079, 0.8279, 0.7961], ["B", 0.9799, 0.5118, 0.5736], ["B", 0.3493, 0.1831, 0.9244], ["B", 0.6751, 0.2834, 0.8153], ["O", 0.1621, 0.7048, 0.7428], ["O", 0.1885, 0.2973, 0.7694], ["B", 0.4219, 0.6213, 0.5445], ["B", 0.5826, 0.1071, 0.7307], ["B", 0.6021, 0.4407, 0.9234], ["O", 0.1874, 0.7704, 0.628], ["O", 0.5225, 0.0737, 0.5799], ["Sc", 0.0337, 0.2596, 0.7368], ["O", 0.6289, 0.3248, 0.9271], ["O", 0.3122, 0.6984, 0.4564], ["O", 0.4255, 0.9488, 0.5135], ["O", 0.5382, 0.6434, 0.6248], ["O", 0.6181, 0.8057, 0.9405], ["B", 0.5925, 0.4674, 0.7825], ["O", 0.4279, 0.2042, 0.8971], ["O", 0.0568, 0.7309, 0.96], ["O", 0.3538, 0.8609, 0.5915], ["B", 0.3067, 0.2597, 0.5931], ["B", 0.5089, 0.1896, 0.5776], ["O", 0.6083, 0.3918, 0.8124], ["Sc", 0.5214, 0.3109, 0.8671], ["O", 0.898, 0.4791, 0.5468], ["O", 0.9687, 0.6165, 0.5922], ["O", 0.7144, 0.3927, 0.5216], ["O", 0.9368, 0.4386, 0.4442], ["O", 0.2868, 0.2183, 0.51], ["B", 0.0414, 0.213, 0.9182], ["O", 0.3396, 0.8677, 0.9779], ["Sc", 0.1051, 0.295, 0.8218], ["O", 0.2278, 0.1672, 0.8371], ["B", 0.8559, 0.9089, 0.4543], ["Sc", 0.5605, 0.6642, 0.9127], ["Sc", 0.5088, 0.9117, 0.5672], ["Sc", 0.0389, 0.6719, 0.6451], ["B", 0.6281, 0.7235, 0.6218], ["O", 0.4714, 0.0917, 0.7474], ["O", 0.8792, 0.868, 0.9875], ["O", 0.2264, 0.5243, 0.9577], ["B", 0.7894, 0.5505, 0.7687], ["B", 0.793, 0.427, 0.5505], ["B", 0.6762, 0.2488, 0.9547], ["O", 0.7363, 0.6939, 0.6369], ["O", 0.0861, 0.201, 0.5292], ["B", 0.7934, 0.5499, 0.9299], ["O", 0.8669, 0.5149, 0.9579], ["Sc", 0.8426, 0.1165, 0.78], ["B", 0.9229, 0.5079, 0.7088], ["B", 0.2694, 0.8187, 0.6101], ["O", 0.5858, 0.8729, 0.7611], ["O", 0.4512, 0.954, 0.442], ["O", 0.1804, 0.2211, 0.7081], ["O", 0.5113, 0.7812, 0.8146], ["O", 0.1297, 0.1168, 0.4201], ["O", 0.0542, 0.8911, 0.9137], ["O", 0.0752, 0.4356, 0.5771], ["B", 0.1825, 0.5449, 0.8115], ["B", 0.1356, 0.7355, 0.7803], ["B", 0.2032, 0.1964, 0.5382], ["O", 0.8441, 0.8161, 0.4289], ["Sc", 0.7975, 0.6849, 0.848], ["O", 0.4438, 0.5289, 0.4543], ["B", 0.4578, 0.2055, 0.7318], ["O", 0.9284, 0.5615, 0.6736], ["B", 0.6613, 0.9089, 0.733], ["B", 0.2486, 0.265, 0.4762], ["B", 0.0045, 0.9013, 0.7629], ["O", 0.2515, 0.3583, 0.6066], ["O", 0.2413, 0.1752, 0.5742], ["O", 0.6353, 0.6434, 0.4247], ["O", 0.4275, 0.6613, 0.9505], ["O", 0.0195, 0.2594, 0.9529], ["O", 0.3889, 0.5789, 0.5797], ["O", 0.788, 0.2882, 0.4452], ["O", 0.6229, 0.6659, 0.8573], ["O", 0.3984, 0.3669, 0.9839], ["O", 0.5083, 0.7047, 0.5401], ["O", 0.1757, 0.718, 0.9046], ["B", 0.0518, 0.2662, 0.4982], ["O", 0.9087, 0.8256, 0.8386], ["B", 0.5141, 0.7105, 0.8465], ["O", 0.5782, 0.2547, 0.5526], ["O", 0.6843, 0.4996, 0.7592], ["O", 0.5153, 0.4726, 0.8996], ["O", 0.8221, 0.5995, 0.8973], ["O", 0.8498, 0.8598, 0.5429], ["O", 0.7936, 0.2353, 0.9559], ["O", 0.0799, 0.84, 0.7854], ["B", 0.2477, 0.2622, 0.7368], ["O", 0.3157, 0.2597, 0.4438], ["O", 0.1167, 0.6026, 0.4245], ["O", 0.9482, 0.9914, 0.67], ["O", 0.4873, 0.5168, 0.7745], ["O", 0.7665, 0.8672, 0.8978], ["B", 0.4336, 0.5957, 0.6163], ["O", 0.7213, 0.9882, 0.9508], ["O", 0.3683, 0.2803, 0.733], ["O", 0.1562, 0.6643, 0.8101], ["O", 0.9475, 0.9857, 0.449], ["O", 0.3236, 0.5655, 0.7388], ["O", 0.9207, 0.1225, 0.7233], ["O", 0.3007, 0.5146, 0.8051], ["O", 0.4241, 0.2531, 0.5971], ["O", 0.5687, 0.2178, 0.7139], ["O", 0.428, 0.2448, 0.8201], ["Sc", 0.8347, 0.748, 0.5859], ["O", 0.5983, 0.1928, 0.9783], ["B", 0.3693, 0.5315, 0.7741], ["O", 0.164, 0.5275, 0.6296], ["O", 0.7218, 0.8264, 0.8108], ["O", 0.8254, 0.0132, 0.829], ["B", 0.9505, 0.8765, 0.6588], ["B", 0.2521, 0.5594, 0.6553], ["B", 0.8366, 0.8947, 0.8126], ["O", 0.6267, 0.1205, 0.4215], ["O", 0.0836, 0.287, 0.8891], ["O", 0.1981, 0.6065, 0.6869], ["O", 0.9708, 0.408, 0.7191], ["O", 0.8243, 0.585, 0.8028], ["O", 0.1366, 0.3105, 0.4734], ["Sc", 0.2925, 0.5889, 0.91], ["B", 0.6299, 0.7232, 0.54], ["O", 0.3699, 0.0918, 0.9494], ["O", 0.6199, 0.8262, 0.6024], ["O", 0.9565, 0.7848, 0.6851], ["O", 0.0221, 0.0909, 0.9098], ["O", 0.9498, 0.8338, 0.6222], ["B", 0.3308, 0.201, 0.8293], ["O", 0.367, 0.5624, 0.6475], ["O", 0.976, 0.2211, 0.7927], ["B", 0.2003, 0.3292, 0.9012], ["O", 0.0405, 0.9536, 0.73], ["B", 0.2309, 0.6251, 0.7251], ["O", 0.6694, 0.5315, 0.9395], ["B", 0.0805, 0.9991, 0.9299], ["B", 0.1637, 0.4365, 0.6033], ["B", 0.8878, 0.3385, 0.4595], ["O", 0.6753, 0.0316, 0.7286], ["B", 0.3729, 0.6072, 0.4739], ["O", 0.6719, 0.2416, 0.8512], ["B", 0.7002, 0.8852, 0.9299], ["O", 0.2488, 0.4245, 0.8866], ["O", 0.1457, 0.0179, 0.961], ["Sc", 0.8027, 0.6996, 0.691], ["O", 0.7763, 0.9269, 0.4824], ["O", 0.9371, 0.282, 0.4902], ["B", 0.9674, 0.0237, 0.7077], ["O", 0.7146, 0.6552, 0.5526], ["O", 0.4252, 0.688, 0.8716], ["O", 0.8878, 0.9177, 0.7739], ["O", 0.3592, 0.5888, 0.5128], ["O", 0.7152, 0.8329, 0.7101]]}, "structure_after_r2scan": {"lattice_angstrom": [[11.361, 0.0, 0.0], [0.0, 11.361, 0.0], [0.0, 0.0, 34.926]], "sites_fractional": [["Ge", 0.0166, 0.019, 0.4058], ["Ge", 0.2317, 0.2205, 0.4026], ["Ge", 0.009, 0.5079, 0.4029], ["Ge", 0.2279, 0.7021, 0.4113], ["Ge", 0.5221, 0.0251, 0.4014], ["Ge", 0.7273, 0.2301, 0.4052], ["Ge", 0.5185, 0.5486, 0.4121], ["Ge", 0.7413, 0.7361, 0.4011], ["Ge", 0.1253, 0.3694, 0.3658], ["Ge", 0.374, 0.1229, 0.3627], ["Ge", 0.1268, 0.8643, 0.3724], ["Ge", 0.374, 0.6249, 0.3658], ["Ge", 0.6173, 0.3841, 0.3721], ["Ge", 0.8741, 0.1258, 0.3654], ["Ge", 0.6257, 0.8757, 0.3645], ["Ge", 0.8752, 0.6205, 0.3629], ["Ge", 0.9981, 0.2501, 0.3246], ["Ge", 0.2463, 0.9899, 0.3264], ["Ge", 0.0017, 0.7518, 0.3261], ["Ge", 0.2509, 0.4963, 0.3254], ["Ge", 0.5011, 0.257, 0.3263], ["Ge", 0.7518, 0.0001, 0.3245], ["Ge", 0.4968, 0.7517, 0.3249], ["Ge", 0.7453, 0.4946, 0.3259], ["Ge", 0.125, 0.125, 0.2846], ["Ge", 0.375, 0.375, 0.2846], ["Ge", 0.125, 0.625, 0.2846], ["Ge", 0.375, 0.875, 0.2846], ["Ge", 0.625, 0.125, 0.2846], ["Ge", 0.875, 0.375, 0.2846], ["Ge", 0.625, 0.625, 0.2846], ["Ge", 0.875, 0.875, 0.2846], ["Ge", 0.0, 0.0, 0.244], ["Ge", 0.25, 0.25, 0.244], ["Ge", 0.0, 0.5, 0.244], ["Ge", 0.25, 0.75, 0.244], ["Ge", 0.5, 0.0, 0.244], ["Ge", 0.75, 0.25, 0.244], ["Ge", 0.5, 0.5, 0.244], ["Ge", 0.75, 0.75, 0.244], ["Ge", 0.125, 0.375, 0.2033], ["Ge", 0.375, 0.125, 0.2033], ["Ge", 0.125, 0.875, 0.2033], ["Ge", 0.375, 0.625, 0.2033], ["Ge", 0.625, 0.375, 0.2033], ["Ge", 0.875, 0.125, 0.2033], ["Ge", 0.625, 0.875, 0.2033], ["Ge", 0.875, 0.625, 0.2033], ["Ge", 0.0, 0.25, 0.1626], ["Ge", 0.25, 0.0, 0.1626], ["Ge", 0.0, 0.75, 0.1626], ["Ge", 0.25, 0.5, 0.1626], ["Ge", 0.5, 0.25, 0.1626], ["Ge", 0.75, 0.0, 0.1626], ["Ge", 0.5, 0.75, 0.1626], ["Ge", 0.75, 0.5, 0.1626], ["Ge", 0.125, 0.125, 0.122], ["Ge", 0.375, 0.375, 0.122], ["Ge", 0.125, 0.625, 0.122], ["Ge", 0.375, 0.875, 0.122], ["Ge", 0.625, 0.125, 0.122], ["Ge", 0.875, 0.375, 0.122], ["Ge", 0.625, 0.625, 0.122], ["Ge", 0.875, 0.875, 0.122], ["Ge", 0.0035, 0.0006, 0.0805], ["Ge", 0.2488, 0.2488, 0.081], ["Ge", 0.0105, 0.4961, 0.0821], ["Ge", 0.2478, 0.7503, 0.0802], ["Ge", 0.5005, 0.9949, 0.0804], ["Ge", 0.7478, 0.2503, 0.0812], ["Ge", 0.5011, 0.5043, 0.0812], ["Ge", 0.7485, 0.7451, 0.0801], ["Ge", 0.1384, 0.3803, 0.0382], ["Ge", 0.3732, 0.1215, 0.0418], ["Ge", 0.1478, 0.8975, 0.04], ["Ge", 0.3728, 0.6219, 0.0392], ["Ge", 0.6383, 0.3915, 0.0414], ["Ge", 0.8677, 0.1209, 0.0397], ["Ge", 0.6119, 0.8594, 0.0375], ["Ge", 0.8936, 0.628, 0.0435], ["Ge", 0.8966, 0.2678, 0.9885], ["Ge", 0.2892, 0.0055, 0.9875], ["Ge", 0.9983, 0.7811, 0.0076], ["Ge", 0.2883, 0.4652, 0.9922], ["Ge", 0.4976, 0.2653, 0.01], ["Ge", 0.7615, 0.9691, 0.0018], ["Ge", 0.4661, 0.7641, 0.9874], ["Ge", 0.819, 0.4681, 0.005], ["B", 0.6725, 0.401, 0.548], ["O", 0.7106, 0.2876, 0.7878], ["B", 0.0901, 0.7855, 0.9315], ["O", 0.8149, 0.6295, 0.7354], ["O", 0.7445, 0.4419, 0.578], ["O", 0.2525, 0.2226, 0.928], ["O", 0.6299, 0.9138, 0.5284], ["O", 0.1005, 0.5112, 0.8388], ["B", 0.4279, 0.9851, 0.4789], ["B", 0.751, 0.9287, 0.5178], ["Sc", 0.8651, 0.9778, 0.8902], ["B", 0.5967, 0.8936, 0.804], ["B", 0.9764, 0.5916, 0.5738], ["B", 0.3614, 0.1637, 0.9267], ["B", 0.6398, 0.3292, 0.8152], ["O", 0.1093, 0.7364, 0.7483], ["O", 0.175, 0.3696, 0.775], ["B", 0.4139, 0.6823, 0.5456], ["B", 0.5293, 0.1395, 0.7183], ["B", 0.5788, 0.4423, 0.9268], ["O", 0.168, 0.8446, 0.6328], ["O", 0.5003, 0.1525, 0.5751], ["Sc", 0.0107, 0.3257, 0.7456], ["O", 0.6098, 0.3294, 0.9322], ["O", 0.3047, 0.7131, 0.4562], ["O", 0.3992, 0.0047, 0.5124], ["O", 0.5299, 0.7047, 0.6259], ["O", 0.6038, 0.805, 0.9492], ["B", 0.5556, 0.5143, 0.7852], ["O", 0.4411, 0.1876, 0.9003], ["O", 0.053, 0.7276, 0.9635], ["O", 0.3234, 0.9407, 0.5925], ["B", 0.3106, 0.349, 0.5909], ["B", 0.5054, 0.269, 0.5712], ["O", 0.5494, 0.416, 0.8074], ["Sc", 0.4682, 0.3167, 0.8647], ["O", 0.8971, 0.5622, 0.5456], ["O", 0.9571, 0.6897, 0.5956], ["O", 0.7223, 0.465, 0.5171], ["O", 0.9117, 0.4394, 0.4357], ["O", 0.2883, 0.2744, 0.5117], ["B", 0.0401, 0.2175, 0.9237], ["O", 0.3474, 0.8619, 0.981], ["Sc", 0.1167, 0.3397, 0.829], ["O", 0.1965, 0.1657, 0.8245], ["B", 0.8527, 0.9091, 0.4535], ["Sc", 0.5694, 0.6648, 0.9085], ["Sc", 0.4822, 0.987, 0.5677], ["Sc", 0.0194, 0.7427, 0.6501], ["B", 0.6072, 0.7974, 0.6226], ["O", 0.4112, 0.1298, 0.73], ["O", 0.878, 0.8687, 0.9926], ["O", 0.2411, 0.5105, 0.9482], ["B", 0.7632, 0.6031, 0.772], ["B", 0.7966, 0.5007, 0.5471], ["B", 0.6679, 0.2503, 0.9548], ["O", 0.7194, 0.7792, 0.6372], ["O", 0.0884, 0.256, 0.5319], ["B", 0.7584, 0.5598, 0.9343], ["O", 0.846, 0.5243, 0.9574], ["Sc", 0.8372, 0.1765, 0.7947], ["B", 0.9027, 0.5708, 0.713], ["B", 0.2442, 0.8954, 0.6128], ["O", 0.5797, 0.963, 0.7729], ["O", 0.4509, 0.9604, 0.4439], ["O", 0.1519, 0.2797, 0.7158], ["O", 0.4997, 0.8419, 0.821], ["O", 0.1299, 0.1159, 0.4215], ["O", 0.0311, 0.8964, 0.9213], ["O", 0.0755, 0.5203, 0.5759], ["B", 0.1607, 0.5958, 0.8215], ["B", 0.0944, 0.775, 0.7857], ["B", 0.2057, 0.2609, 0.5406], ["O", 0.8471, 0.8128, 0.4295], ["Sc", 0.7802, 0.7273, 0.8508], ["O", 0.44, 0.545, 0.4566], ["B", 0.4216, 0.2529, 0.7267], ["O", 0.9136, 0.6262, 0.6781], ["B", 0.6212, 0.9548, 0.736], ["B", 0.2472, 0.2889, 0.4752], ["B", 0.9814, 0.9563, 0.7701], ["O", 0.2555, 0.4471, 0.6052], ["O", 0.2413, 0.2587, 0.5774], ["O", 0.633, 0.6491, 0.4252], ["O", 0.4326, 0.6649, 0.9496], ["O", 0.0202, 0.271, 0.9575], ["O", 0.3737, 0.6539, 0.5818], ["O", 0.7876, 0.2739, 0.4492], ["O", 0.6055, 0.6872, 0.8511], ["O", 0.404, 0.3628, 0.9833], ["O", 0.4913, 0.7737, 0.5403], ["O", 0.1772, 0.7464, 0.9099], ["B", 0.0507, 0.3, 0.4977], ["O", 0.8934, 0.8706, 0.8467], ["B", 0.5033, 0.7512, 0.8469], ["O", 0.5881, 0.3207, 0.5474], ["O", 0.6574, 0.5499, 0.7682], ["O", 0.5004, 0.4799, 0.9008], ["O", 0.7617, 0.6242, 0.9024], ["O", 0.8358, 0.9282, 0.5437], ["O", 0.7878, 0.2394, 0.9519], ["O", 0.0529, 0.8853, 0.7907], ["B", 0.2257, 0.3254, 0.7418], ["O", 0.3144, 0.2625, 0.4441], ["O", 0.1147, 0.6017, 0.4254], ["O", 0.9216, 0.0592, 0.6784], ["O", 0.459, 0.5812, 0.7779], ["O", 0.731, 0.8618, 0.8985], ["B", 0.4194, 0.6705, 0.6181], ["O", 0.7302, 0.9827, 0.9511], ["O", 0.3465, 0.3378, 0.7364], ["O", 0.1145, 0.707, 0.8163], ["O", 0.9449, 0.9859, 0.4497], ["O", 0.2892, 0.6219, 0.744], ["O", 0.9005, 0.1814, 0.735], ["O", 0.2796, 0.58, 0.8118], ["O", 0.4291, 0.3476, 0.5893], ["O", 0.5373, 0.2614, 0.7127], ["O", 0.4124, 0.2084, 0.8188], ["Sc", 0.8261, 0.821, 0.5881], ["O", 0.6043, 0.1876, 0.981], ["B", 0.3404, 0.5925, 0.7787], ["O", 0.1512, 0.6011, 0.6322], ["O", 0.7087, 0.8779, 0.8187], ["O", 0.8097, 0.0598, 0.8432], ["B", 0.9231, 0.947, 0.6641], ["B", 0.2363, 0.6389, 0.6578], ["B", 0.8218, 0.9474, 0.8223], ["O", 0.6234, 0.1235, 0.4221], ["O", 0.089, 0.28, 0.8935], ["O", 0.1786, 0.6778, 0.6901], ["O", 0.9589, 0.478, 0.7261], ["O", 0.8145, 0.638, 0.8042], ["O", 0.1322, 0.3248, 0.4693], ["Sc", 0.3025, 0.6308, 0.9111], ["B", 0.6111, 0.7977, 0.5426], ["O", 0.3806, 0.0785, 0.9538], ["O", 0.5797, 0.9002, 0.6055], ["O", 0.921, 0.8503, 0.6886], ["O", 0.0084, 0.0973, 0.9181], ["O", 0.9311, 0.9109, 0.6268], ["B", 0.3058, 0.1798, 0.8207], ["O", 0.3507, 0.6505, 0.6502], ["O", 0.9697, 0.2825, 0.803], ["B", 0.2141, 0.2934, 0.8986], ["O", 0.0147, 0.0079, 0.737], ["B", 0.1946, 0.6775, 0.7297], ["O", 0.641, 0.5309, 0.9472], ["B", 0.0706, 0.0027, 0.9352], ["B", 0.1619, 0.5192, 0.603], ["B", 0.8793, 0.3463, 0.4583], ["O", 0.6105, 0.0549, 0.7136], ["B", 0.3729, 0.6296, 0.4748], ["O", 0.6351, 0.292, 0.8518], ["B", 0.6837, 0.8814, 0.9337], ["O", 0.2733, 0.3587, 0.8735], ["O", 0.1482, 0.0178, 0.9631], ["Sc", 0.7723, 0.7557, 0.693], ["O", 0.7643, 0.9289, 0.4788], ["O", 0.9354, 0.3179, 0.4918], ["B", 0.9434, 0.085, 0.7165], ["O", 0.6963, 0.7326, 0.557], ["O", 0.4212, 0.7218, 0.8742], ["O", 0.8698, 0.9817, 0.7846], ["O", 0.369, 0.6266, 0.5144], ["O", 0.6716, 0.8572, 0.7219]]}, "definitions": "The barrier for holes is the channel's valence edge less the insulator's, and that for electrons is the insulator's conduction edge less the channel's. By our own rule, the glass's valence edge passes over one filled level for every 20 anions, which in oxides usually puts it 0.2 to 0.7 eV under the highest, and with nitrogen can put it further. Its conduction edge passes over up to as many empty levels that are spread over fewer than ten atoms.", "run_times": ["r²SCAN and HSE06 on the channel's crystal in our DFT code (8 atoms): 44 s on 16 vCPUs (Intel Xeon).", "melt, quench and vibrations of the glass with PET-MAD, 6 runs (125 atoms): 2,431 to 2,560 s each on 4 vCPUs (AMD EPYC).", "r²SCAN relaxation of the glass in our DFT code, 6 runs (125 atoms): 290 to 943 s each on 16 vCPUs (AMD EPYC).", "levels of the glass in our DFT code, once with HSE06 and twice with dielectric-dependent PBE0, 6 runs (125 atoms): 259 to 428 s each on 16 vCPUs (AMD EPYC, Intel Xeon).", "melt and quench of the insulator on the channel with PET-MAD, 10 runs (254 atoms): 659 to 2,481 s each on 16 vCPUs (AMD EPYC, Intel Xeon).", "r²SCAN relaxation of the stack in our DFT code, 10 runs (254 atoms): 330 to 753 s each on 16 vCPUs (AMD EPYC, Intel Xeon)."]}